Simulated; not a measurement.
{"formula": "Mn0.75Sc0.25Pd", "space_group": "P4/mmm", "property": "random alloy", "of": {"alloy": "Mn1-xScxPd", "x": 0.25}, "method": {"name": "r²SCAN on a special quasirandom cell of 64 atoms, at 0 K and without the entropy of mixing", "program": "The DFT code, and icet 4.0 for the arrangement", "known_error": "We have no test on such alloys, and in our tests on eight alloys of two metals, the mixing energy missed the measured or fitted one by 17 meV per atom on average, and by 48 in Cu–Au."}, "notes": ["The cell's spins were started in the antiferromagnetic order that was found for MnPd. No other start was tried, so a lower state may exist, and a real alloy's spins may be disordered. The mixing energy is taken from each end member's own lowest state, which for ScPd has no moments.", "In our tests on metals, r²SCAN made strong magnets' moments 14% too large on average, and gave moments to many that have no magnetic order, which can also shift a mixing energy.", "The distances are means over each shared site's 12 nearest atoms."], "structure": {"cell": {"a": 2.926, "c": 3.618}, "sites": [[{"Mn": 0.75, "Sc": 0.25}, "1a", 0, 0, 0], ["Pd", "1d", 0.5, 0.5, 0.5]], "relaxed_in": "r²SCAN", "starting_structure": "one between the relaxed MnPd and ScPd, both begun in the structure of MnPd, which is a calculated one from the Materials Project"}, "values": {"mixing_energy_meV_per_atom": 34.3, "interaction_parameter_eV_per_shared_site": 0.366, "formation_energy_eV_per_atom": -0.601, "net_spin_moment_μB_per_atom": null, "mean_sizes_of_spin_moments_in_atomic_spheres_μB": {"Mn": 4.14, "Sc": 0.12}, "density_g_per_cm3": 8.52, "volume_Å3_per_atom": 15.48, "volume_above_vegards_law_percent": -0.2, "mean_nearest_neighbour_distances_Å": {"Mn–Mn": 2.88, "Mn–Sc": 2.97, "Mn–Pd": 2.75, "Sc–Sc": 3.11, "Sc–Pd": 2.76}}, "ground_state": {"method": "r²SCAN", "program": "dft", "energy_above_hull_meV_per_atom": 34}, "notes_on_the_results": {"notes": ["ScPd relaxes far from this structure, into space group Pm-3m, and the mixing energy and Vegard's law are taken from that form.", "The mixing energy takes the end members on the cell's own k-points, and would be 34.4 meV per atom with them on their usual meshes. In our tests on small cells of metals, the k-points left errors of up to 4 meV per atom in the mixing energy.", "The cell's net moment of 0.12 μB per atom doesn't count as a value, since it depends on how this one arrangement shares the atoms between the two directions of spin.", "The structure is the supercell's average, in MnPd's symmetry, and the atoms lie up to 0.14 Å from its sites. A learned potential took the relaxation's first steps, and DFT finished it.", "The formation energy is relative to antiferromagnetic δ-Mn (lower in r²SCAN than its usual form), hcp Sc (ferromagnetic in r²SCAN, unlike the real metal; the moments lower that metal by about 40 meV per Sc atom) and fcc Pd (ferromagnetic in r²SCAN, unlike the real metal; the moments lower that metal by about 10 meV per Pd atom)."]}, "run_times": {"this_property": ["r²SCAN single point, 9 runs (spin-polarised): from 3 s (4 atoms, 144 k-points) to 11 s (4 atoms, 1,728 k-points, light settings) on 4 vCPUs (AMD EPYC), summing to 62 s.", "r²SCAN single point (8 atoms, 864 k-points, spin-polarised, light settings): 8 s on 16 vCPUs (AMD EPYC).", "r²SCAN relaxation, 6 runs (spin-polarised): from 9 s (4 atoms, 576 k-points, 7 steps) to 28 s (4 atoms, 588 k-points, 11 steps) on 4 vCPUs (AMD EPYC), summing to 96 s.", "r²SCAN relaxation, 3 runs (4 atoms, spin-polarised, 5 steps): from 8 s (15×15×15 k-mesh) to 22 s (3,528 k-points) on 16 vCPUs (AMD EPYC), summing to 45 s.", "r²SCAN single point (2 atoms, 2,916 k-points, spin-polarised, light settings): 5 s on 4 vCPUs (AMD EPYC).", "r²SCAN single point with band energies (4 atoms, 3,528 k-points, bands at 328 k-points, spin-polarised): 10 s on 16 vCPUs (AMD EPYC).", "The learned potential PET-MAD, first guess at the structure, which DFT may not use (4 atoms): 11 s on 4 vCPUs (AMD EPYC).", "r²SCAN single point, 15 runs: from 4 s (4 atoms, 175 k-points, spin-polarised) to 18 s (4 atoms, 2,000 k-points, spin-polarised) on 4 vCPUs, summing to 1.9 min.", "r²SCAN single point (64 atoms, 5×5×5 k-mesh, spin-polarised): 16 min on 16 vCPUs (Intel Xeon).", "r²SCAN relaxation, 3 runs (4 atoms): from 6 s (504 k-points, 4 steps) to 7 s (192 k-points, 6 steps) on 4 vCPUs (AMD EPYC), summing to 19 s.", "r²SCAN relaxation, 2 runs: 11 s (4 atoms, 2,744 k-points, 6 steps) and 8.9 min (64 atoms, 60 k-points, spin-polarised, 5 steps) on 16 vCPUs (AMD EPYC).", "r²SCAN single point with band energies (2 atoms, 1,372 k-points, bands at 204 k-points): 4 s on 4 vCPUs (AMD EPYC).", "The learned potential PET-OMat, relaxations of the shaken end members, with the choice of their supercell (64 atoms): 21 s on 4 vCPUs (AMD EPYC).", "icet and the learned potential PET-OMat, search for a special quasirandom structure, and its relaxation to start DFT from (64 atoms): 56 s on 4 vCPUs (AMD EPYC).", "Together these used 7.5 vCPU-hours.", "Its runs, timed or not, include those on its pure end members."]}}